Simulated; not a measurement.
{"formula": "Ta3N5", "space_group": "Cmcm", "property": "Seebeck coefficient against doping and temperature", "of": {"carriers": "holes"}, "method": {"name": "Boltzmann equation at a constant relaxation time, on r²SCAN's bands with spin–orbit coupling", "program": "The DFT code and BoltzTraP2 26.3.1", "known_error": "In our only tests with gaps over 1 eV in r²SCAN, on three oxides and TiCoSb, whose gaps reach 2.2 eV, it fell short of all 14 measured coefficients, typically by a third. Our checks add no k-points between the lines that a note describes, so a value can occasionally be off by several times what they show, above all where many bands cross near an edge, as in a supercell."}, "notes": ["Each mass is that of one parabolic band with as many holes and the same conductivity or Seebeck coefficient.", "The values without an axis are for grains of all orientations side by side.", "While one sign of carrier conducts, the coefficient depends on how the relaxation time changes with energy, and not on its length. The second set of values has scattering in proportion to the density of states, which in doped crystals missed measurements by more, nearly always falling short, and sometimes had the wrong sign.", "The highest power factor is sought among the dopings of 10¹⁷ to 10²¹ per cm³ that give the coefficient the carriers' own sign, and leave the Fermi level within 0.5 eV of the gap.", "Doping only moves the Fermi level in the static crystal's bands, which is crude at 10²¹ per cm³. Phonon drag and polarons are left out, and whether the crystal can be so doped or so heated isn't calculated.", "The remaining notes are on the crystal's structure and ground state.", "The gap in r²SCAN is typically 20 to 30% too narrow, by our tests."], "values": {"net_doping_per_cm3": [1e+18, 1e+19, 1e+20, 1e+21], "seebeck_coefficient_microvolt_per_K": {"300 K": [515, 320, 152, 42], "600 K": [623, 426, 236, 82], "900 K": [682, 484, 290, 119]}, "seebeck_coefficient_with_scattering_by_density_of_states_microvolt_per_K": {"300 K": [437, 244, 87, 16], "600 K": [544, 347, 164, 32], "900 K": [606, 408, 216, 54]}, "seebeck_coefficient_by_axis_microvolt_per_K": {"a": {"300 K": [514, 320, 150, 44], "600 K": [620, 423, 233, 88], "900 K": [682, 485, 291, 126]}, "b": {"300 K": [500, 306, 139, 42], "600 K": [612, 415, 228, 84], "900 K": [679, 482, 289, 129]}, "c": {"300 K": [524, 330, 161, 42], "600 K": [631, 434, 242, 79], "900 K": [683, 485, 290, 111]}}, "conductivity_over_relaxation_time_1e18_per_ohm_m_s": {"300 K": [0.045, 0.45, 4.3, 32], "600 K": [0.039, 0.39, 3.8, 29], "900 K": [0.033, 0.33, 3.2, 25]}, "conductivity_over_relaxation_time_by_axis_1e18_per_ohm_m_s": {"a": {"300 K": [0.037, 0.36, 3.5, 23], "600 K": [0.031, 0.31, 3.0, 22], "900 K": [0.026, 0.26, 2.5, 20]}, "b": {"300 K": [0.039, 0.38, 3.4, 22], "600 K": [0.03, 0.3, 2.8, 20], "900 K": [0.025, 0.25, 2.4, 18]}, "c": {"300 K": [0.059, 0.59, 5.9, 49], "600 K": [0.056, 0.56, 5.5, 44], "900 K": [0.048, 0.48, 4.7, 37]}}, "undoped_seebeck_coefficient_microvolt_per_K": {"900 K": -173}, "undoped_seebeck_coefficient_with_scattering_by_density_of_states_microvolt_per_K": {"900 K": -408}, "undoped_seebeck_coefficient_by_axis_microvolt_per_K": {"a": {"900 K": -675}, "b": {"900 K": 815}, "c": {"900 K": 400}}, "undoped_conductivity_over_relaxation_time_1e18_per_ohm_m_s": {"900 K": 0.00043}, "undoped_conductivity_over_relaxation_time_by_axis_1e18_per_ohm_m_s": {"a": {"900 K": 0.00074}, "b": {"900 K": 0.00015}, "c": {"900 K": 0.00039}}, "undoped_carriers_of_each_sign_per_cm3": {"900 K": 5400000000000000.0}, "fermi_level_below_the_valence_band_top_eV": {"300 K": [-0.08, -0.02, 0.06, 0.23], "600 K": [-0.24, -0.12, 0.01, 0.22], "900 K": [-0.42, -0.24, -0.05, 0.19]}, "conductivity_mass_in_electron_masses": {"300 K": [0.63, 0.63, 0.66, 0.89], "600 K": [0.72, 0.72, 0.75, 0.98], "900 K": [0.86, 0.86, 0.88, 1.1]}, "seebeck_mass_in_electron_masses": {"300 K": [1.2, 1.2, 1.3, 1.4], "600 K": [1.4, 1.4, 1.4, 1.4], "900 K": [1.4, 1.4, 1.5, 1.5]}, "highest_power_factor_over_relaxation_time_1e10_W_per_m_K2_s": {"300 K": 10, "600 K": 26, "900 K": 39}, "doping_at_that_power_factor_per_cm3": {"300 K": 2e+20, "600 K": 3e+20, "900 K": 5e+20}, "seebeck_coefficient_at_that_power_factor_microvolt_per_K": {"300 K": 119, "600 K": 150, "900 K": 162}, "gap_of_these_bands_eV": 1.61}, "structure": {"cell": {"a": 3.873, "b": 10.261, "c": 10.296}, "sites": [["Ta", "4c", 0, 0.1968, 0.25], ["Ta", "8f", 0, 0.1333, 0.56], ["N", "4c", 0, 0.763, 0.25], ["N", "8f", 0, 0.047, 0.1188], ["N", "8f", 0, 0.3079, 0.0741]], "relaxed_in": "r²SCAN", "starting_structure": "a measured one from the Crystallography Open Database"}, "ground_state": {"method": "r²SCAN", "program": "dft", "energy_above_hull_meV_per_atom": 0, "magnetic_order": "none"}, "notes_on_the_results": {"notes": ["The bands have a gap of 1.61 eV, against a gap of 1.60 eV without spin–orbit coupling.", "Within 0.3 eV of their top, the valence bands have maxima at a point near k = (0.28, 0, 0) (2 valleys) and at Γ (one valley, 0.05 eV lower). Here k is in the reciprocal axes of the conventional cell. Valleys with a barrier of under 15 meV between them count as one. Where two bands cross, the interpolation can make the crossing look like a valley.", "The sums count the calculated bands' states within 1.2 eV of the band edges, with BoltzTraP2's limit on the Fermi function's argument (fd._FD_XMAX) set to 60. For the second set, our script finds the mean squared velocity at each energy in bins of 0.005 meV, on up to eight randomly shifted k-meshes.", "BoltzTraP2 interpolated the bands from 621 k-points that symmetry leaves distinct, and misses further points near the edges by about 1 meV. The crystal's lattice planes lie up to 10.3 Å apart, so each k-point near a band edge was put on a line of 12 across the zone, at right angles to those planes. As a check, the sums were repeated with lines of half as many, and with a Fourier series that is smoother from one line to the next, each time with other random shifts. That changes the given tables of Seebeck coefficients and conductivities by 2% or less, with a coefficient's size taken as at least 86 μV/K and at most 500.", "The undoped values hang on the gap, and the coefficient above all on the assumption that electrons and holes have the same relaxation time. At 900 K they hold only for a perfect crystal, since a real one's defects can outnumber so few carriers. At 300 and 600 K so few carriers cross the gap that they aren't given."]}, "run_times": {"this_property": ["r²SCAN+SOC single point with band energies, 5 runs (16 atoms, 48 k-points): from 43 s (bands at 40 k-points) to 6.3 min (bands at 182 k-points) on 16 vCPUs, summing to 18 min.", "BoltzTraP2, band interpolation and Boltzmann transport, 3 runs (16 atoms, 11 bands): from 11 s (523 irreducible k-points) to 19 s (621 irreducible k-points) on 4 vCPUs (AMD EPYC), summing to 43 s.", "BoltzTraP2, band interpolation and search for valleys (16 atoms, 11 bands, 263 irreducible k-points): 3 s on 4 vCPUs (AMD EPYC).", "Together these used 4.8 vCPU-hours."]}}